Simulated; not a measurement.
{"formula": "MnNi6Sn", "space_group": "P-6m2", "property": "relaxed structure and formation energy", "method": {"name": "r²SCAN", "program": "dft", "known_error": "On magnetic metals in our tests, it missed measured formation enthalpies by 0.08 eV per atom and volumes by 2% on average. Its competing phases and elements may have used any of our builds. Put on one zero, their energies agreed within 0.13 meV per atom in nine of ten, but about one magnetic run in fifty ended in another state."}, "notes": ["A learned potential took the relaxation's first steps, and DFT finished it. No distortion of lower symmetry was looked for, except any that an order of spins or orbitals brings, so the crystal may be unstable against one.", "The values with spin–orbit coupling rest on a further run, with no atom moved and the spins started along c. All the others leave it out.", "The hull is built from a list of measured and predicted phases of these elements, in the same method. Most of those were relaxed by a learned potential and then loosely by DFT, which in a few left the potential's cell as it was.", "In our tests the cohesive energies of 22 transition metals missed by 0.4 eV per atom on average, and a compound carries its elements' errors in proportion.", "The states at the Fermi level are averaged over about 0.1 eV.", "A label such as Ni1 counts that element's sites, in the structure's order.", "Our list of phases has no other structure of this formula, so none was compared.", "r²SCAN puts grey tin, the reference for Sn, about 0.1 eV per atom too far below white tin, the metal (against the real difference in Mehl et al., arXiv:2010.07168). So a metal's formation energy can be about 0.1 eV too high for each Sn atom, as our fit to measured intermetallics also finds, with a wide scatter. That changes its energy above the hull only where elemental Sn is a competing phase.", "r²SCAN can give a metal moments that are too large, or that the real one lacks, and can choose the wrong order."], "values": {"formation_energy_eV_per_atom": -0.111, "energy_above_hull_meV_per_atom": 58, "cohesive_energy_eV_per_atom": 4.41, "band_gap_eV": 0.0, "states_at_fermi_level_per_eV_per_atom": 0.84, "unenhanced_sommerfeld_coefficient_mJ_per_K2_per_mol_of_atoms": 1.98, "density_g_per_cm3": 9.1, "volume_Å3_per_atom": 12.0, "magnetic_order": "ferromagnetic", "kind_of_order_is_decided_in_this_method": true, "net_moment_μB_per_formula_unit": 6.77, "formation_energy_with_spin_orbit_eV_per_atom": -0.11, "band_gap_with_spin_orbit_eV": 0.0, "states_at_fermi_level_with_spin_orbit_per_eV_per_atom": 0.87, "dimensions_of_bonding": 3, "is_polar": false, "nearest_neighbours_Å": {"Ni–Ni": 2.45, "Mn–Ni": 2.58, "Ni–Sn": 2.58}, "neighbours": {"Mn": "12 Ni at 2.58 Å [anticuboctahedron]", "Ni1": "8 Ni (2 at 2.45, 4 at 2.52 and 2 at 2.71 Å), 2 Mn at 2.58 Å and 2 Sn at 2.60 Å [anticuboctahedron]", "Ni2": "8 Ni (6 at 2.52 and 2 at 2.65 Å), 2 Mn at 2.58 Å and 2 Sn at 2.58 Å [anticuboctahedron]", "Sn": "12 Ni (6 at 2.58 and 6 at 2.60 Å) [anticuboctahedron]"}, "shortest_distances_of_other_pairs_Å": {"Mn–Sn": 3.63}, "lowest_mixture_of_other_formulas": [{"formula": "MnNi3", "space_group": "Pm-3m", "share_of_atoms": 0.5, "formation_energy_eV_per_atom": -0.203, "structure_is_from": "the Materials Project"}, {"formula": "Ni3Sn2", "space_group": "Pnma", "share_of_atoms": 0.312, "formation_energy_eV_per_atom": -0.215, "structure_is_from": "the Materials Project"}, {"formula": "Ni", "share_of_atoms": 0.188}], "energy_above_that_mixture_meV_per_atom": 58}, "structure": {"cell": {"a": 5.166, "c": 4.152}, "sites": [["Mn", "1a", 0, 0, 0], ["Ni", "3j", 0.5084, 0.4916, 0], ["Ni", "3k", 0.829, 0.171, 0.5], ["Sn", "1d", "1/3", "2/3", 0.5]], "relaxed_in": "r²SCAN", "before_relaxation": {"source": "a calculated one from the Alexandria database", "space_group": "P-6m2", "cell": {"a": 5.196, "c": 4.192}, "sites": [["Mn", "1a", 0, 0, 0], ["Ni", "3j", 0.5079, 0.4921, 0], ["Ni", "3k", 0.8313, 0.1687, 0.5], ["Sn", "1d", "1/3", "2/3", 0.5]]}}, "notes_on_the_results": {"notes": ["The formation energy is relative to antiferromagnetic δ-Mn (lower in r²SCAN than its usual form), ferromagnetic fcc Ni and grey Sn."]}, "run_times": {"relaxation_and_ground_state": ["The learned potential PET-OMat, first guess at the structure, which DFT may not use (8 atoms): 6 s on 4 vCPUs (AMD EPYC).", "r²SCAN single point, 8 runs (spin-polarised): from 18 s (8 atoms, 441 k-points, light settings) to 49 s (8 atoms, 1,200 k-points) on 4 vCPUs (Intel Xeon), summing to 3.8 min.", "r²SCAN single point, 4 runs (spin-polarised): from 15 s (16 atoms, 216 k-points, light settings) to 1.8 min (32 atoms, 108 k-points, light settings) on 16 vCPUs, summing to 3.4 min.", "r²SCAN relaxation, 2 runs (spin-polarised, 5 steps): 16 s (8 atoms, 441 k-points) and 46 s (16 atoms, 210 k-points) on 16 vCPUs (Intel Xeon).", "r²SCAN single point with band energies (8 atoms, 1,200 k-points, bands at 209 k-points, spin-polarised): 14 s on 16 vCPUs (AMD EPYC).", "r²SCAN single point with density of states (8 atoms, 252 k-points, 2,016-point k-mesh for the density of states, spin-polarised): 35 s on 4 vCPUs (Intel Xeon).", "r²SCAN+SOC single point with density of states (8 atoms, 252 k-points, 2,016-point k-mesh for the density of states): 20 s on 16 vCPUs (AMD EPYC).", "Together these used 99 vCPU-minutes."]}}